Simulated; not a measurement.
{"molecule": "BCl2(SMe)", "what": "The cross section and rate for the ionisation of dichloro(methanethiolato)borane by electrons, with its polarisability, in the gas", "formula": "CH3BCl2S", "ligands": {"SMe": "methanethiolato"}, "about": "Each species is calculated as one molecule in vacuum, in its lowest form found. Molecules are chosen to fill series, and some have never been made.", "series": ["The ions of MCl2(SMe), in the gas", "The ions of B(SMe)X2, in the gas", "The ions of BCl2X, in the gas", "The ions of BCl₃₋ₙ(SMe)ₙ, in the gas"], "method": {"structure": "The lowest form found of the neutral, a singlet, from starts that the learned potential OrbMol-v2 proposed. It was relaxed in ωB97X-D3(BJ), in PySCF.", "cross_section": "The binary-encounter-Bethe (BEB) model of Kim and Rudd (Phys. Rev. A 50, 3954), a formula with no fitted constant, on the binding and kinetic energies of Hartree–Fock orbitals from PySCF 2.15.1. Those are in def2-TZVP. The level with the largest share (96%) of the orbital that ωB97X-D3(BJ)'s ion lacks is moved to ωB97M-V's vertical ionisation energy, as is any that lies above that, and the others keep Hartree–Fock's energies, which are often too deep. The rates depend strongly on those levels, so they're rougher than the peak. It's the total over all the ions that a collision gives, but leaves out excitation followed by autoionisation. Orbitals of like energies are listed together. Atoms beyond Ne have that basis uncontracted, and SBKJC core potentials, after Huo and Kim (Chem. Phys. Lett. 319, 576). Ionisation from those cores is left out.", "on_G₀W₀'s_levels": "The same sum, on ωB97X-D3(BJ)'s orbitals in that basis, with their binding energies from PySCF's G₀W₀ (density-fitted, by analytic continuation), and with no level moved. Each estimates a band of the photoelectron spectrum, without spin–orbit coupling, though beyond about 20 eV a real band often breaks up into satellites. Levels that DFT puts deeper than 40 eV only keep DFT's energies, and are marked so. A level's make-up is Löwdin's, in the free atoms' orbitals.", "dipole_and_polarisability": "ωB97M-V without its VV10 term, in PySCF, with all electrons in x2c-TZVPPall and diffuse functions. The polarisability is the electronic part alone, from the dipole in small static fields."}, "checks_against_measurements": ["On 13 measured peak cross sections of main-group molecules (etchants, CO2 and halides of Si, Ga, Ge and Sn), BEB on Hartree–Fock's levels is off by a mean of 1.54 Å² (20.6%), and it misses the limits that were set beforehand (20% in values, 50% in their differences, and 85% of those with the right sign). Its mean signed error is -9.8%, and its largest is 3.71 Å². Its differences between related molecules are 38% off, and 10 of the 11 that are clearly not zero have the right sign. On those 13, BEB on G₀W₀'s levels is off by 22.7%, and misses the limits too. On 7 more (alcohols, oxides of nitrogen and C2H2), which are too few to judge, the two are off by 12.5% and 20.6%, or 16.1% and 19.5% with a rough value for SiMe4.", "The rates, and the cross sections away from the peak, aren't checked.", "On 240 measured photoelectron bands up to 20 eV, of 50 small closed-shell molecules with no metal (matched in order), G₀W₀ is off by a mean of 0.24 eV (1.6%) and at most 1.0 eV, which passes the limit of 3% that was set beforehand. On 58 measured first bands of closed shells, many with heavy atoms, G₀W₀ is off by a mean of 0.15 eV (1.3%) and at most 0.5 eV, which passes the limit of 3% that was set beforehand. Radicals' aren't checked.", "On 16 measured polarisabilities (of hydrides, halides, three metallocenes and OsO4), ωB97M-V is off by a mean of 0.31 Å³ (3.6%), which passes the limit of 6% that was set beforehand, as do its trends. It had no case like this one, so this counts as unchecked."], "vertical_ionisation_energy_eV": {"ωB97M-V": 9.89, "PBE0-D3(BJ)": 9.77, "r²SCAN-D4": 9.69, "B2GP-PLYP-D3(BJ)": 9.87, "CCSD(T)": 9.99}, "Hartree–Fock_orbitals_[binding_eV,kinetic_eV,electrons]": [[10.5, 20.8, 2, "moved to the ionisation energy"], [12.1, 24.1, 2], [12.4, 25.7, 2], [12.8, 23.7, 2], [13.2, 25.3, 2], [14.3, 21.1, 2], [14.9, 26.5, 2], [16.1, 24.2, 2], [16.6, 24.7, 2], [16.9, 23.7, 2], [18.4, 25.9, 2], [24.3, 26.0, 2], [28.8, 22.2, 2], [30.0, 15.6, 2], [31.3, 15.7, 2], [210.3, 296.9, 2], [306.7, 435.9, 2]], "BEB_cross_section_Å²": {"10 eV": 0.0189, "12 eV": 0.37, "15 eV": 1.74, "20 eV": 4.95, "30 eV": 9.49, "50 eV": 13.1, "70 eV": 13.8, "100 eV": 13.2, "200 eV": 10.2, "500 eV": 5.87, "1000 eV": 3.53}, "its_peak": {"eV": 70, "Å²": 13.8}, "BEB_rate_coefficient_for_Maxwellian_electrons_m³_per_s": {"kT = 2 eV": {"value": 2.7e-16, "with_the_methods'_highest_and_lowest_ionisation_energies": [2.6e-16, 3e-16]}, "kT = 3 eV": {"value": 2.5e-15, "with_the_methods'_highest_and_lowest_ionisation_energies": [2.4e-15, 2.6e-15]}, "kT = 5 eV": {"value": 1.7e-14, "with_the_methods'_highest_and_lowest_ionisation_energies": [1.7e-14, 1.8e-14]}, "kT = 10 eV": {"value": 9.4e-14, "with_the_methods'_highest_and_lowest_ionisation_energies": [9.4e-14, 9.5e-14]}}, "on_G₀W₀'s_levels": {"G₀W₀_levels_[binding_eV,kinetic_eV,electrons,make-up]": [[10.1, 21.5, 2, "74% S 3p"], [11.6, 25.2, 4, "70% Cl 3p, 24% S 3p"], [12.1, 24.0, 2, "99% Cl 3p"], [12.6, 25.4, 2, "46% Cl 3p, 26% S 3p"], [13.5, 21.4, 2, "68% Cl 3p, 21% B 2p"], [14.0, 27.2, 2, "37% Cl 3p, 25% C 2p"], [15.1, 24.2, 2, "54% Cl 3p"], [15.7, 24.2, 4, "46% C 2p, 24% H 1s"], [17.0, 26.5, 2, "44% Cl 3p"], [21.5, 27.3, 2, "24% C 2s, 23% S 3s"], [24.8, 21.8, 2, "33% S 3s, 26% C 2s"], [25.4, 15.7, 2, "77% Cl 3s, 21% B 2p"], [26.5, 16.0, 2, "67% Cl 3s"], [189.4, 296.4, 2, "100% B 1s", "DFT's"], [280.6, 435.5, 2, "99% C 1s", "DFT's"]], "BEB_cross_section_Å²": {"12 eV": 0.392, "15 eV": 2.16, "20 eV": 5.85, "30 eV": 10.9, "50 eV": 14.7, "70 eV": 15.3, "100 eV": 14.6, "200 eV": 11.2, "500 eV": 6.36, "1000 eV": 3.81}, "its_peak": {"eV": 68, "Å²": 15.3}, "BEB_rate_coefficient_for_Maxwellian_electrons_m³_per_s": {"kT = 2 eV": 3.2e-16, "kT = 3 eV": 2.9e-15, "kT = 5 eV": 2e-14, "kT = 10 eV": 1.1e-13}, "agreement": "Its first level, at 10.09 eV, is 2% above ωB97M-V's vertical ionisation energy. Its peak is 11% above that on Hartree–Fock's levels, and its rate at kT = 3 eV is 18% above theirs."}, "in_ωB97M-V": {"dipole_moment_D": 2.19, "mean_polarisability_Å³": 11.3}, "atoms_in_ωB97X-D3(BJ)_Å": "B 0.000 0.000 0.000; Cl -1.281 -1.102 -0.460; Cl -0.391 1.674 0.335; C 2.646 0.774 0.595; S 1.647 -0.652 0.102; H 2.319 1.155 1.561; H 2.584 1.561 -0.154; H 3.674 0.421 0.670", "run_times": ["ωB97X-D3(BJ) relaxations of a neutral species, with its vibrations, and its single points in four functionals and with spin–orbit coupling, and its ions at that structure, its Hartree–Fock orbitals and its dipole in small fields, in PySCF (8 atoms): 367 s on 4 vCPUs (AMD EPYC).", "ωB97X-D3(BJ) single points of a neutral and its cation, with the neutral's Hartree–Fock orbitals and G0W0 levels, in PySCF (8 atoms): 59 s on 4 vCPUs (Intel Xeon)."]}